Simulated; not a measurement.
{"material": "amorphous Sn₁₅Te₇₈Se₇", "nominal_atomic_percent": {"Se": 7.0, "Sn": 15.0, "Te": 78.0}, "how_its_cells_were_made": "A learned potential (a NEP) cooled 6 melts of about 100 atoms (starting temperature 1200 K) at 0.7 K/ps, under 0.3 GPa, and another, PET-MAD, annealed them. VASP, in r²SCAN+rVV10 without spin, then relaxed each glass's atoms and volume at 0 K. The melts were cooled under a load, which was chosen to bring six trial glasses near their measured densities. So fast a quench leaves more disorder than a real glass has, and the composition may really crystallise or unmix.", "cell": "Number 6 of 6. One cell's values scatter about the glass's.", "atoms_in_the_cell": {"Se": 7, "Sn": 15, "Te": 78}, "structure": {"method": "A learned potential's quench, last relaxed in r²SCAN+rVV10 by our DFT code.", "cubic_cell_side_angstrom": 15.142, "positions_angstrom": {"Se": [[11.54, 7.33, 13.15], [9.88, 7.52, 4.19], [9.62, 1.2, 12.63], [2.63, 1.89, 11.64], [3.35, 14.36, 8.08], [7.19, 12.66, 4.48], [11.18, 3.91, 14.55]], "Sn": [[8.73, 1.85, 10.06], [11.78, 7.07, 2.38], [11.43, 13.92, 9.59], [3.37, 3.68, 9.66], [11.89, 2.68, 12.26], [3.96, 14.71, 10.99], [10.15, 8.19, 6.92], [8.89, 10.35, 3.76], [1.24, 8.78, 2.3], [4.89, 11.15, 4.47], [13.58, 10.45, 5.66], [8.48, 2.34, 14.89], [13.13, 10.97, 0.12], [5.28, 0.74, 6.6], [5.15, 4.75, 0.54]], "Te": [[6.0, 10.3, 1.8], [7.3, 13.5, 7.09], [6.33, 8.4, 4.89], [10.62, 11.02, 6.04], [1.79, 9.28, 5.51], [10.37, 8.75, 9.82], [14.61, 3.98, 7.64], [13.85, 14.23, 1.66], [12.0, 13.34, 3.5], [12.33, 4.08, 5.87], [14.79, 3.97, 12.26], [1.63, 11.71, 1.84], [11.78, 1.58, 9.38], [10.08, 14.4, 6.54], [4.52, 14.39, 4.03], [8.32, 6.91, 1.19], [4.49, 6.71, 3.31], [1.5, 13.1, 10.72], [13.51, 9.41, 2.93], [3.34, 7.87, 10.16], [7.48, 14.27, 10.05], [5.43, 1.03, 1.52], [6.96, 6.37, 13.98], [4.84, 11.12, 11.66], [7.58, 4.62, 2.66], [13.19, 7.76, 6.93], [12.29, 1.26, 0.71], [1.18, 1.99, 0.21], [7.5, 9.71, 7.44], [5.63, 2.37, 14.03], [3.6, 3.08, 5.78], [3.02, 14.63, 14.23], [4.14, 8.26, 0.88], [5.84, 2.09, 9.17], [2.51, 5.78, 14.76], [3.06, 2.6, 2.23], [11.88, 13.68, 12.56], [9.32, 1.97, 6.79], [14.84, 14.43, 7.27], [11.19, 5.0, 10.55], [13.85, 0.58, 13.04], [10.31, 4.13, 3.39], [13.09, 9.0, 9.61], [10.56, 1.39, 3.0], [4.32, 11.98, 7.9], [1.28, 6.47, 8.68], [7.33, 1.98, 4.92], [0.97, 2.23, 5.83], [2.58, 6.62, 6.04], [1.89, 0.02, 3.5], [0.49, 2.29, 10.08], [5.19, 7.97, 7.43], [3.08, 10.18, 13.66], [14.39, 3.58, 1.55], [10.19, 11.82, 1.6], [1.02, 12.54, 4.44], [4.27, 5.69, 11.68], [10.86, 9.05, 14.97], [14.92, 8.59, 14.79], [12.88, 0.21, 5.51], [8.6, 11.07, 14.12], [8.58, 4.65, 11.38], [7.25, 9.82, 11.83], [13.05, 5.71, 14.59], [8.07, 14.74, 0.89], [7.22, 6.14, 9.26], [13.31, 11.36, 12.26], [13.67, 6.06, 4.44], [4.45, 12.48, 0.65], [1.19, 5.62, 2.14], [14.18, 6.45, 10.85], [1.17, 8.55, 12.24], [6.72, 13.34, 14.03], [8.76, 5.63, 7.13], [13.47, 12.35, 8.48], [1.96, 10.53, 8.13], [9.31, 12.17, 10.24], [0.85, 13.12, 13.39]]}}, "density": {"method": "The volume that VASP's r²SCAN+rVV10 gave after the learned potential's quench.", "known_error": "It was about 4% under the measured density in 32 chalcogenide glasses and films.", "g_per_cm3": 5.88}, "thermal_conductivity": {"method": "Calculated by the harmonic theory of Allen and Feldman, in r²SCAN+rVV10 without spin, by our plane-wave PAW DFT code. That relaxed the cell's atoms again at its volume, to 0.003 eV/Å, and found its force constants by perturbation theory, at 300 eV and Γ. They were interpolated to 4×4×4 wavevectors. The long-ranged forces of the Born charges are left out in this cell, where the filled and empty levels at that k-point, which may be a defect's, lie within 0.5 eV, and the levels there are smeared by 0.05 eV. A mode's diffusivity sums its couplings to the others by the heat flux, and we gave that sum's delta function a Gaussian's standard deviation of 0.26 meV, which is four spacings of the lower half of the modes. The modes have Bose–Einstein statistics, and the structure is frozen at every temperature. Anharmonicity, the long free paths of sound waves, any electrons' heat and a film's interfaces are left out.", "known_error": "It usually reads low, and it failed its check on changes. For about 35 chalcogenide glasses and films at room temperature, it gave a median of about 0.75 of the measured value, and 0.6 to 1.15 for eight in ten. Most bulk selenides read about 0.7, as did Ge₂Sb₂Te₅, the best-measured film, while one laboratory's films and two Te-rich glasses mostly read high. It followed the changes among bulk Ge–Ga–Se glasses, but among like tellurides it did worse than assuming none. Other temperatures are unchecked, and many such glasses soften or crystallise below 600 K.", "at_300_k_w_per_m_k": 0.157, "along_x_y_and_z_at_300_k_w_per_m_k": [0.16, 0.162, 0.151], "by_temperature_w_per_m_k": {"100 K": 0.148, "150 K": 0.154, "200 K": 0.156, "250 K": 0.157, "300 K": 0.157, "400 K": 0.158, "500 K": 0.158, "600 K": 0.158}}, "run_times": ["r²SCAN+rVV10 relaxation, perturbation theory and Allen–Feldman sums in our DFT code (100 atoms): 3,538 s on 16 vCPUs (AMD EPYC)."]}